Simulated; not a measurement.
{"formula": "HfSnF6", "space_group": "Fm-3m", "property": "Bader charges", "method": {"name": "r²SCAN, with Bader's analysis of the density", "program": "our DFT code", "known_error": "In our tests on over 100 crystals, our DFT code's and VASP's mean charges of an element differed by 0.01 e in the median, and by about 0.3 e at most, in perchlorates, where our DFT code's match a calculation with all the electrons."}, "notes": ["A Bader charge is not an oxidation state: in a salt it's usually smaller, and in an alloy it also counts how the atoms share the space.", "Our own script averages the atoms' charges, and gives any maximum of the density on a bond between two like atoms of a non-metal or metalloid to those atoms.", "The values leave out spin–orbit coupling.", "The remaining notes are on the crystal's structure and ground state.", "The gap of a halide in r²SCAN is typically 25 to 35% too narrow, by our tests.", "With spin–orbit coupling a gap in r²SCAN is usually too narrow, so it needn't be nearer the real one than the gap without."], "caution": "The crystal's structure or ground state is in some doubt; see the notes after the results.", "structure": {"cell": {"a": 8.804}, "sites": [["Hf", "4a", 0, 0, 0], ["Sn", "4b", 0.5, 0.5, 0.5], ["F", "24e", 0.2277, 0, 0]], "relaxed_in": "r²SCAN", "starting_structure": "a calculated one, made by putting other elements into a structure from the Materials Project or the Crystallography Open Database and relaxing it with the learned potential PET-OMat"}, "values": {"mean_charges_e": {"Hf": 2.92, "Sn": 1.75, "F": -0.78}, "mean_basin_volumes_Å3": {"Hf": 9.8, "Sn": 20.7, "F": 17.7}}, "ground_state": {"method": "r²SCAN", "program": "our DFT code", "energy_above_hull_meV_per_atom": 75, "magnetic_order": "none"}, "notes_on_the_results": {"notes": ["The basins leave out 20% of the cell, where the density is under 0.001 electrons per bohr³.", "The remaining notes are on the crystal's structure and ground state.", "The crystal lies 75 meV per atom above another structure of this formula, one built by analogy with a form of ZrSnF₆, in space group P2/c."]}, "run_times": {"this_property": ["Our DFT code, r²SCAN single point with Bader charges (8 atoms, 6×6×6 k-mesh): 7 s on 4 vCPUs (AMD EPYC)."]}}